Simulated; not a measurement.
{"material": "monolayer h-BN on Bi(0001)", "family": "monolayer boron nitride on conductors", "design": {"channel": "h-BN", "contact": "Bi", "face": null}, "system": "monolayer h-BN on Bi(0001)", "channel": "h-BN", "contact": "Bi", "contact_structure": "arsenic type", "contact_face": "(0001)", "method": "One unstrained sheet on a slab of the contact, relaxed in r²SCAN+rVV10 by our DFT code, with 0.1 eV of Gaussian smearing, from a structure that the learned potential PET-MAD had chosen and relaxed. The free sheet's HSE06 band edges, with spin–orbit shifts from r²SCAN in VASP, are placed by the electrostatic potential at the sheet's innermost atoms. The values are the cells' weighted mean.", "check_against_measurements": {"summary": "Against published spectra on nine clean conductors (graphite, and faces of Cu, Ni, Pt, Ir, Rh and Ru, such as those of Fernandez et al.), the hole barriers were all too low, by 0.49 eV on average. The change from one contact to another was 0.40 eV off (root mean square), against 0.93 for predicting no change, or 0.39 against 0.52 without Ni. Rh counts at the upper of its two bands, and Ru at an upper band that was read by eye from a figure of Brugger et al. (2008). With the value that they state, the change is 1.14 eV off, against 1.44. A tenth measured contact gave no result. The other properties, the metallic compounds and the layered conductors but graphite weren't compared. These figures are from single relaxations, with no second start close to the contact.", "properties": {"hole barrier": {"bar": "missed, with an error in a change of 1.14 eV if Ru counts at its source's own value, against a bar of 0.40 and 1.44 for predicting no change, though the least resolved change rests on the 0.40 eV that its upper band gives", "least_change_taken_as_resolved": "0.4 eV"}}}, "known_limit": "A grown sheet's large moiré, with its tightly and loosely bound regions, isn't represented. Free h-BN's calculated conduction edge lies at Γ and near the vacuum level, so it is probably a diffuse state outside the sheet, which a contact would move. It was shifted rigidly all the same. The barrier to the sheet's own band at K is about 0.5 eV higher. The relaxation finds one minimum, from a learned potential's choice, though the sheet may have both a close one and a distant one.", "limits": "This is an ideal, clean and static contact to an undoped sheet, unlike a metal that is evaporated straight onto one. The free sheet's edges are moved rigidly, which leaves out the contact's screening of the gap and the mixing of their states. Barriers read from transistors can be far lower. Only pure Fe, Co and Ni have spin, and no charge density wave is looked for. The sheet can shift one thin slab's work function by up to about 0.3 eV.", "definitions": "The electron barrier is the sheet's conduction edge less the Fermi level, and the hole barrier the Fermi level less its valence edge. The spacing is between the two facing planes of atoms. The work of separation parts the two without letting either relax.", "free_sheet": {"structure": "honeycomb", "lattice_A": [2.499, 2.499], "ionisation_energy_eV": 6.576, "electron_affinity_eV": 0.955}, "values": {"electron_barrier_eV": 2.811, "hole_barrier_eV": 2.81, "work_function_of_slab_underside_eV": 4.073, "vacuum_level_change_on_adding_sheet_eV": -0.25, "rigid_work_of_separation_J_per_m2": 0.224, "spacing_between_outer_planes_A": 3.62}, "cells": [{"contact_thickness": "6 planes", "contact_strains": [-0.003, -0.003], "area_A2": 70.33, "weight": 0.5, "values": {"electron_barrier_eV": 2.795, "hole_barrier_eV": 2.826, "work_function_of_slab_underside_eV": 4.062, "vacuum_level_change_on_adding_sheet_eV": -0.252, "rigid_work_of_separation_J_per_m2": 0.223, "spacing_between_outer_planes_A": 3.608}, "largest_force_eV_per_A": 0.036, "structure_from_learned_potential": {"cell_A": [[-2.499, 8.658, 0.0], [-6.249, -6.494, 0.0], [0.0, 0.0, 27.56]], "symbols": ["B", "N", "B", "N", "B", "N", "B", "N", "B", "N", "B", "N", "B", "N", "B", "N", "B", "N", "B", "N", "B", "N", "B", "N", "B", "N", "Bi", "Bi", "Bi", "Bi", "Bi", "Bi", "Bi", "Bi", "Bi", "Bi", "Bi", "Bi", "Bi", "Bi", "Bi", "Bi", "Bi", "Bi", "Bi", "Bi", "Bi", "Bi", "Bi", "Bi"], "positions_A": [[-13.637, -2.054, 20.552], [-13.635, -0.612, 20.546], [-14.885, 0.108, 20.548], [-14.887, 1.551, 20.539], [-16.135, 2.274, 20.546], [-16.135, 3.716, 20.554], [-12.386, 0.111, 20.551], [-12.388, 1.554, 20.543], [-13.638, 2.274, 20.549], [-13.637, 3.718, 20.556], [-14.887, 4.439, 20.551], [-14.887, 5.882, 20.55], [-11.138, 2.274, 20.546], [-11.137, 3.716, 20.539], [-12.386, 4.44, 20.549], [-12.386, 5.882, 20.544], [-13.636, 6.602, 20.553], [-13.635, 8.046, 20.555], [-8.637, 2.273, 20.56], [-8.638, 3.717, 20.557], [-9.888, 4.437, 20.548], [-9.888, 5.88, 20.556], [-11.138, 6.603, 20.551], [-11.136, 8.047, 20.544], [-12.386, 8.768, 20.548], [-12.388, 10.21, 20.555], [-1.263, 4.352, 16.993], [-4.363, 1.074, 16.998], [-0.01, 0.0, 16.993], [-3.144, -3.257, 16.992], [-6.252, 2.873, 15.399], [-3.146, 6.138, 15.392], [-5.007, -1.443, 15.393], [-1.876, 1.813, 15.398], [-6.873, 0.361, 12.835], [-3.749, 3.608, 12.835], [-5.624, -3.968, 12.835], [-2.499, -0.722, 12.835], [-3.124, -3.247, 11.231], [0.0, 0.0, 11.231], [-4.374, 1.082, 11.231], [-1.25, 4.329, 11.231], [-6.249, 2.886, 8.614], [-3.124, 6.133, 8.614], [-4.999, -1.443, 8.614], [-1.875, 1.804, 8.614], [-2.499, -0.722, 7.0], [-5.624, -3.968, 7.0], [-3.749, 3.608, 7.0], [-6.873, 0.361, 7.0]]}, "structure_after_dft": {"cell_A": [[-2.499, 8.658, 0.0], [-6.249, -6.494, 0.0], [0.0, 0.0, 27.56]], "symbols": ["B", "N", "B", "N", "B", "N", "B", "N", "B", "N", "B", "N", "B", "N", "B", "N", "B", "N", "B", "N", "B", "N", "B", "N", "B", "N", "Bi", "Bi", "Bi", "Bi", "Bi", "Bi", "Bi", "Bi", "Bi", "Bi", "Bi", "Bi", "Bi", "Bi", "Bi", "Bi", "Bi", "Bi", "Bi", "Bi", "Bi", "Bi", "Bi", "Bi"], "positions_A": [[-13.636, -2.055, 20.541], [-13.636, -0.612, 20.543], [-14.886, 0.11, 20.548], [-14.885, 1.552, 20.542], [-16.135, 2.274, 20.541], [-16.135, 3.717, 20.549], [-12.386, 0.109, 20.545], [-12.386, 1.552, 20.542], [-13.636, 2.274, 20.545], [-13.636, 3.717, 20.566], [-14.885, 4.439, 20.552], [-14.885, 5.882, 20.545], [-11.136, 2.274, 20.542], [-11.136, 3.717, 20.541], [-12.386, 4.439, 20.545], [-12.386, 5.882, 20.541], [-13.636, 6.603, 20.545], [-13.635, 8.046, 20.563], [-8.637, 2.274, 20.542], [-8.636, 3.717, 20.547], [-9.886, 4.438, 20.55], [-9.886, 5.881, 20.568], [-11.136, 6.603, 20.546], [-11.136, 8.046, 20.543], [-12.386, 8.768, 20.552], [-12.386, 10.211, 20.553], [-1.249, 4.344, 16.94], [-4.359, 1.082, 16.94], [0.007, 0.004, 16.94], [-3.126, -3.249, 16.938], [-6.24, 2.881, 15.321], [-3.128, 6.141, 15.32], [-4.995, -1.439, 15.318], [-1.863, 1.814, 15.322], [-6.873, 0.361, 12.814], [-3.749, 3.608, 12.814], [-5.624, -3.968, 12.814], [-2.499, -0.722, 12.814], [-3.124, -3.247, 11.209], [0.0, 0.0, 11.209], [-4.374, 1.082, 11.209], [-1.25, 4.329, 11.209], [-6.249, 2.886, 8.709], [-3.124, 6.133, 8.709], [-4.999, -1.443, 8.709], [-1.875, 1.804, 8.709], [-2.499, -0.722, 7.093], [-5.624, -3.968, 7.093], [-3.749, 3.608, 7.093], [-6.873, 0.361, 7.093]]}}, {"contact_thickness": "8 planes", "contact_strains": [-0.003, -0.003], "area_A2": 70.33, "weight": 0.5, "values": {"electron_barrier_eV": 2.827, "hole_barrier_eV": 2.794, "work_function_of_slab_underside_eV": 4.085, "vacuum_level_change_on_adding_sheet_eV": -0.247, "rigid_work_of_separation_J_per_m2": 0.224, "spacing_between_outer_planes_A": 3.633}, "largest_force_eV_per_A": 0.023, "structure_from_learned_potential": {"cell_A": [[-2.499, 8.658, 0.0], [-6.249, -6.494, 0.0], [0.0, 0.0, 31.714]], "symbols": ["B", "N", "B", "N", "B", "N", "B", "N", "B", "N", "B", "N", "B", "N", "B", "N", "B", "N", "B", "N", "B", "N", "B", "N", "B", "N", "Bi", "Bi", "Bi", "Bi", "Bi", "Bi", "Bi", "Bi", "Bi", "Bi", "Bi", "Bi", "Bi", "Bi", "Bi", "Bi", "Bi", "Bi", "Bi", "Bi", "Bi", "Bi", "Bi", "Bi", "Bi", "Bi", "Bi", "Bi", "Bi", "Bi", "Bi", "Bi"], "positions_A": [[-9.179, -0.925, 24.705], [-9.179, 0.518, 24.705], [-10.429, 1.24, 24.708], [-10.427, 2.683, 24.702], [-11.677, 3.402, 24.701], [-11.679, 4.846, 24.689], [-7.928, 1.238, 24.706], [-7.927, 2.682, 24.708], [-9.177, 3.405, 24.704], [-9.179, 4.848, 24.695], [-10.43, 5.568, 24.7], [-10.429, 7.013, 24.708], [-6.679, 3.404, 24.701], [-6.68, 4.846, 24.708], [-7.93, 5.568, 24.696], [-7.929, 7.011, 24.687], [-9.178, 7.734, 24.699], [-9.178, 9.176, 24.696], [-4.179, 3.404, 24.697], [-4.178, 4.846, 24.707], [-5.429, 5.568, 24.714], [-5.43, 7.011, 24.713], [-6.679, 7.732, 24.701], [-6.679, 9.175, 24.708], [-7.93, 9.898, 24.703], [-7.928, 11.342, 24.696], [-1.242, 4.316, 21.155], [-4.389, 1.102, 21.15], [-0.018, -0.008, 21.146], [-3.136, -3.247, 21.146], [-6.268, 2.888, 19.543], [-3.126, 6.119, 19.553], [-5.005, -1.435, 19.55], [-1.886, 1.801, 19.545], [-6.873, 0.361, 16.995], [-3.749, 3.608, 16.995], [-5.624, -3.968, 16.995], [-2.499, -0.722, 16.995], [-3.124, -3.247, 15.391], [0.0, 0.0, 15.391], [-4.374, 1.082, 15.391], [-1.25, 4.329, 15.391], [-6.249, 2.886, 12.82], [-3.124, 6.133, 12.82], [-4.999, -1.443, 12.82], [-1.875, 1.804, 12.82], [-2.499, -0.722, 11.216], [-5.624, -3.968, 11.216], [-3.749, 3.608, 11.216], [-6.873, 0.361, 11.216], [-3.124, -3.247, 8.62], [0.0, 0.0, 8.62], [-4.374, 1.082, 8.62], [-1.25, 4.329, 8.62], [-1.875, 1.804, 7.0], [-4.999, -1.443, 7.0], [-3.124, 6.133, 7.0], [-6.249, 2.886, 7.0]]}, "structure_after_dft": {"cell_A": [[-2.499, 8.658, 0.0], [-6.249, -6.494, 0.0], [0.0, 0.0, 31.714]], "symbols": ["B", "N", "B", "N", "B", "N", "B", "N", "B", "N", "B", "N", "B", "N", "B", "N", "B", "N", "B", "N", "B", "N", "B", "N", "B", "N", "Bi", "Bi", "Bi", "Bi", "Bi", "Bi", "Bi", "Bi", "Bi", "Bi", "Bi", "Bi", "Bi", "Bi", "Bi", "Bi", "Bi", "Bi", "Bi", "Bi", "Bi", "Bi", "Bi", "Bi", "Bi", "Bi", "Bi", "Bi", "Bi", "Bi", "Bi", "Bi"], "positions_A": [[-9.178, -0.93, 24.682], [-9.178, 0.513, 24.67], [-10.427, 1.235, 24.673], [-10.427, 2.678, 24.676], [-11.677, 3.4, 24.683], [-11.677, 4.842, 24.678], [-7.928, 1.235, 24.676], [-7.928, 2.678, 24.691], [-9.177, 3.4, 24.678], [-9.178, 4.842, 24.679], [-10.427, 5.564, 24.682], [-10.427, 7.007, 24.7], [-6.678, 3.4, 24.684], [-6.678, 4.842, 24.689], [-7.928, 5.564, 24.68], [-7.928, 7.007, 24.678], [-9.178, 7.729, 24.682], [-9.177, 9.172, 24.676], [-4.179, 3.399, 24.677], [-4.178, 4.842, 24.681], [-5.428, 5.564, 24.679], [-5.428, 7.007, 24.682], [-6.678, 7.729, 24.686], [-6.678, 9.171, 24.703], [-7.927, 9.893, 24.683], [-7.928, 11.336, 24.678], [-1.245, 4.336, 21.05], [-4.375, 1.098, 21.044], [-0.003, 0.008, 21.048], [-3.114, -3.235, 21.054], [-6.252, 2.902, 19.432], [-3.118, 6.139, 19.43], [-4.993, -1.435, 19.434], [-1.873, 1.814, 19.427], [-6.873, 0.361, 16.942], [-3.749, 3.608, 16.942], [-5.624, -3.968, 16.942], [-2.499, -0.722, 16.942], [-3.124, -3.247, 15.329], [0.0, 0.0, 15.329], [-4.374, 1.082, 15.329], [-1.25, 4.329, 15.329], [-6.249, 2.886, 12.887], [-3.124, 6.133, 12.887], [-4.999, -1.443, 12.887], [-1.875, 1.804, 12.887], [-2.499, -0.722, 11.274], [-5.624, -3.968, 11.274], [-3.749, 3.608, 11.274], [-6.873, 0.361, 11.274], [-3.124, -3.247, 8.798], [0.0, 0.0, 8.798], [-4.374, 1.082, 8.798], [-1.25, 4.329, 8.798], [-1.875, 1.804, 7.182], [-4.999, -1.443, 7.182], [-3.124, 6.133, 7.182], [-6.249, 2.886, 7.182]]}}], "run_times": ["starting structure from the learned potential PET-MAD, 2 runs (50 to 58 atoms): 26 to 36 s each on 16 vCPUs (AMD EPYC, Intel Xeon).", "r²SCAN+rVV10 relaxation in our DFT code, 2 runs (50 to 58 atoms): 84 to 354 s each on 16 vCPUs (AMD EPYC, Intel Xeon).", "r²SCAN+rVV10 single point in our DFT code, 2 runs (50 to 58 atoms): 122 to 154 s each on 16 vCPUs (Intel Xeon).", "r²SCAN+rVV10 single points on the whole and its two parts in our DFT code, 2 runs (50 to 58 atoms): 90 to 117 s each on 16 vCPUs (AMD EPYC)."]}